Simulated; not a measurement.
{"material": "amorphous Co₇₂Ta₁₁Fe₁₀Zr₇", "nominal_atomic_percent": {"Co": 72.0, "Fe": 10.0, "Ta": 11.0, "Zr": 7.0}, "how_its_cells_were_made": "The learned potential PET-OMat-S 1.0 cooled 4 melts of about 100 atoms (starting temperature 1900 to 2000 K) at 15 to 16 K/ps, with its pressure corrected to DFT's, to 45% of their starting temperature, and then to 300 K in a few ps. VASP, in r²SCAN at one k-point, with collinear spin from a ferromagnetic start, then relaxed each glass's atoms and volume at 0 K. So fast a quench leaves more disorder than a real glass has, and the composition may really crystallise or unmix.", "cell": "Number 1 of 4. One cell's values scatter about the glass's.", "atoms_in_the_cell": {"Co": 71, "Fe": 10, "Ta": 11, "Zr": 7}, "structure": {"method": "A learned potential's quench, relaxed in r²SCAN by VASP.", "cubic_cell_side_angstrom": 10.733, "positions_angstrom": {"Co": [[1.09, 6.98, 1.75], [6.9, 10.38, 8.02], [2.8, 3.37, 2.48], [6.12, 10.45, 3.12], [2.23, 0.47, 6.39], [9.62, 8.18, 2.53], [1.13, 3.41, 0.25], [4.24, 10.5, 5.05], [4.54, 0.83, 9.74], [3.59, 2.91, 0.27], [8.8, 5.68, 5.8], [5.28, 9.35, 9.44], [1.46, 9.26, 1.73], [10.12, 2.11, 8.91], [5.92, 2.7, 10.63], [6.05, 1.44, 6.42], [8.39, 2.12, 0.12], [6.31, 6.86, 9.82], [3.81, 4.03, 4.63], [0.6, 2.24, 3.04], [9.61, 3.62, 1.72], [2.69, 1.87, 4.31], [8.41, 5.93, 3.32], [9.52, 9.7, 6.5], [4.71, 5.39, 8.26], [9.46, 4.17, 9.97], [2.74, 9.41, 8.67], [7.57, 8.88, 10.09], [1.73, 10.62, 3.93], [8.75, 6.61, 9.97], [9.12, 3.78, 7.35], [8.59, 10.09, 3.91], [0.58, 5.93, 10.24], [5.28, 3.84, 6.44], [4.05, 7.34, 10.1], [10.65, 7.43, 6.37], [0.43, 10.69, 7.74], [4.75, 1.05, 1.37], [8.76, 1.23, 6.64], [5.0, 3.86, 2.06], [10.27, 0.76, 4.7], [3.25, 9.87, 0.18], [7.72, 1.42, 4.51], [9.02, 1.59, 2.62], [4.41, 0.06, 7.45], [6.83, 1.78, 1.9], [0.88, 4.65, 2.18], [5.28, 6.44, 1.76], [2.12, 8.05, 3.65], [6.67, 7.28, 5.44], [4.94, 4.91, 10.5], [0.4, 4.99, 6.28], [7.11, 8.19, 3.21], [3.35, 7.8, 1.63], [10.55, 1.51, 0.55], [1.49, 4.1, 4.41], [2.24, 6.25, 5.36], [2.79, 4.15, 6.97], [3.24, 5.82, 3.2], [7.7, 7.4, 1.19], [4.73, 2.98, 8.56], [10.57, 10.62, 2.34], [7.4, 3.36, 5.81], [4.4, 6.07, 5.88], [3.68, 10.07, 2.74], [1.8, 7.94, 10.42], [0.72, 4.09, 8.54], [7.43, 3.49, 3.26], [6.71, 0.4, 10.44], [2.82, 4.45, 9.45], [3.75, 2.11, 6.39]], "Fe": [[7.16, 4.73, 9.09], [10.06, 8.41, 0.2], [2.84, 5.47, 0.85], [9.92, 5.87, 8.12], [0.13, 8.41, 8.53], [9.75, 6.01, 1.31], [0.05, 9.11, 4.37], [6.73, 5.53, 6.93], [8.77, 7.9, 4.88], [0.8, 10.3, 10.25]], "Ta": [[5.26, 2.05, 4.01], [6.7, 9.86, 5.55], [5.56, 8.96, 1.13], [9.07, 10.6, 9.23], [4.65, 8.04, 4.05], [6.01, 5.26, 4.05], [8.21, 10.19, 1.45], [0.09, 6.33, 4.03], [2.18, 1.05, 1.45], [7.3, 2.19, 8.52], [9.54, 3.56, 4.4]], "Zr": [[8.09, 7.88, 7.7], [2.18, 1.65, 9.01], [0.65, 2.38, 6.4], [7.32, 4.72, 1.02], [4.98, 8.01, 7.38], [2.14, 6.53, 8.05], [2.21, 8.81, 6.08]]}}, "density": {"method": "The volume that VASP's r²SCAN gave after the learned potential's quench.", "known_error": "Against 31 measured amorphous metals it was 3% high on average, and its root-mean-square error in a change was 9%.", "g_per_cm3": 9.9}}